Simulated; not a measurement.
{"reaction": "[RuF₂(OH)₂(H₂O)₂] + H⁺ + e⁻ ⇌ [RuF₂(OH)(H₂O)₃]", "what": "Reduction of Ru(IV) with 2 × fluoride, at a net charge of 0, to Ru(III), with a proton for each electron", "ligand": {"name": "fluoride", "as_a_neutral_molecule": "HF", "SMILES_without_its_movable_protons,_and_with_its_donors_numbered": "[F-:1]"}, "about": "An equilibrium in water at 25 °C and infinite dilution, of the sort that decides what wet etches, cleans and polishes dissolve and keep in solution. A complex here has one central atom, and is given in its lowest form found, with whatever number of bound waters that has. Ions and ligands are crossed to fill series, so many of these species would really precipitate, polymerise or react further, or form too slowly to be seen, and none of that is considered.", "series": ["Reduction of M(IV) with 2 × fluoride, at a net charge of 0, to M(III), with a proton for each electron", "Reduction of Ru(IV) with 2 × L, at a net charge of 0, to Ru(III), with a proton for each electron", "Reduction of Ru(IV) with n × fluoride, at a net charge of 0, to Ru(III), with a proton for each electron", "Reduction of Ru(IV) with 2 × fluoride, at a net charge of q, to Ru(III), with a proton for each electron"], "method": {"solvent": "There are two models of the water, both inside a continuum. The fuller one gives each solute 12 explicit outer waters, beyond any that are bound to its centre. The other has no outer waters. The continuum has no hydrogen bonds, and hydrates small or highly charged ions too weakly, so without outer waters a reaction that neutralises charge is often too favourable by many powers of ten.", "structures": "The learned potential OrbMol-v2, with a cheap continuum and corrections from DFT, searched the number of bound waters, the donors, the protons' places, the shape and the conformation. The lowest forms were then relaxed in B3LYP-D4 by PySCF, in C-PCM water with SMD's radii, with def2-SVP on H to F, def2-TZVP on heavier atoms (less the main groups' f functions), and diffuse functions on N, chalcogens and halogens. They were ranked by their free energy in ωB97M-V, the main method, less 8 kJ/mol for each bound water, which is our estimate of its gain from outer waters. The lowest was given outer waters, as were any close second and any likely form with one or two more bound waters, which may last only among outer ones. The lowest of those was then taken, by that method and the potential's vibrations, or by DFT's own where those were in doubt. It's used in every method. The model with no outer waters uses the form from which that cluster was begun, which needn't be its own lowest. Except under its clusters, a species is described below as it is with no outer waters.", "outer_waters": "The learned potential searched about 250 arrangements of the outer waters on that form, and B3LYP-D4 relaxed the whole of the likeliest cluster in which the solute keeps its protons and ligands. Its vibrations are from one-sided differences of DFT's forces, less the potential's estimate of their anharmonic error. A solute X has the chemical potential of X(H₂O)₁₂, less that of (H₂O)₁₂ at a twelfth of the liquid's concentration. One minimum so stands for the liquid's many arrangements. Bound waters may come off as it relaxes, which leaves more than 12 outer ones, and those further ones are subtracted at water's own chemical potential. The solute's conformation isn't searched again among the waters, so it may keep an inner hydrogen bond that they would really open. A free ligand, or an ion with only water's ligands, usually has the mean of two or three independent searches. Any CCSD(T) value with outer waters is ωB97M-V's, plus what CCSD(T) changes in the reaction without them, in which each proton is for this counted as H₃O⁺ less H₂O. There is none if a species has another form among the waters.", "free_energies": "All methods share the terms for nuclear motion: a rigid rotor with B3LYP-D4's unscaled harmonic vibrations, from differences of its forces, with Grimme's free-rotor entropy for modes under about 100 cm⁻¹. Small imaginary wavenumbers, which waters' nearly free turns often give, count as real. The terms include the spin's multiplicity and the symmetry number, which for a complex and its clusters is that of its donors on the nearest ideal polyhedron, halved if it's chiral and its ligand isn't. A linear complex has the whole molecule's, if that is larger. Other forms, conformers and orbital degeneracy aren't counted. Solutes are at 1 mol/L, and water is the pure liquid.", "energies": "Final energies are single points by PySCF, in the def2-TZVPD basis with density fitting, in SMD's continuum of water at 25 °C, with SMD18's radii for Br and I and at least 2 Å for each metal. Elements past Kr have def2's scalar-relativistic core potentials, and there is no other relativity, no spin–orbit coupling and no counterpoise correction. The second continuum is C-PCM, with 1.2 times the van der Waals radii (1.32 Å for H, and at least 2.4 Å for metals) and no surface tensions. The values in a vacuum are on the same structures. There most ions with two or more negative charges don't bind their last electrons, which only the basis holds in. Open shells are unrestricted. Several fillings of the centre's open shell were tried where its levels lie close.", "water": "With outer waters, a water molecule's chemical potential is the step from (H₂O)₁₂ to (H₂O)₁₃, by the means of about 16 searches of each. Without them, it's that of one molecule in the continuum, at 55.34 mol/L.", "electrons": "The electron is at the standard hydrogen electrode, with H₂ gas at 1 bar calculated in the same method.", "properties": "Charges, spins and Wiberg's bond orders are of ωB97M-V's orbitals in SMD, in intrinsic atomic orbitals that are built on the free atoms' Hartree–Fock orbitals. The frontier levels are that calculation's too, where the lowest empty one is often a diffuse state, and the dipole is about the centre of mass.", "tests": "Of 464 species that were searched again with twice the starts, 13 came out over 14 kJ/mol lower with outer waters, which is 2.5 powers of ten in a constant, and 13 as much higher. The largest fall was 25 kJ/mol. Of 925 searches of outer waters on ions that had several, 1 ended over 25 kJ/mol above their middle one, or the lower of two. Such a stray is left out, but wouldn't be noticed in a complex with a ligand, which nearly always has only one. In 189 reactions with no outer waters, ωB97M-V/def2-QZVPPD was 2.9 kJ/mol from the main method on average (4.2% of their free energies' mean size). In 189 reactions with no outer waters, ωB97M-V by Psi4 was 0.9 kJ/mol from the main method on average (1.3% of their free energies' mean size).", "runs": "The runs below include those on rival forms, whose warnings needn't apply to the forms that are used."}, "results": [{"model": "with 12 outer waters", "equation": "[RuF₂(OH)₂(H₂O)₂] + H⁺ + e⁻ ⇌ [RuF₂(OH)(H₂O)₃]", "known_error": "Against 76 potentials that were measured, or follow from measured constants, ωB97M-V's values with 12 outer waters were 0.20 V off on average (34% of their mean size), with a mean error of +0.12. The other methods' average misses were: PBE0-D3(BJ) 0.19, r²SCAN-D4 0.31, CCSD(T) 0.08 (on 12). Between like-charged cases that differ only in the ion or the ligand, the 104 changes were off by 35% of their measured mean size, and 96% of the 83 of 0.2 V or more had the right sign. Within one oxidation state, the 46 changes were off by 14% of their measured mean size, and 100% of the 35 of 0.2 V or more had the right sign. The check of ωB97M-V, whose marks were 0.3 V, 50% and 85%, was passed. For the 4 with this case's charges, the mean error was +0.08. Too few have this ion or this ligand to give an error for those.", "scatter": "Independent searches of one solute's outer waters scatter by about 6 kJ/mol, which here is a standard deviation of about 0.08 in the value.", "standard potential against the hydrogen electrode, in V": {"ωB97M-V": 1.14, "PBE0-D3(BJ)": 0.79, "r²SCAN-D4": 0.36}, "agreement": "The 3 methods agree in sign, and span 0.78, or 68% of ωB97M-V's value. They share the structures and the model of the water, whose errors aren't in that spread."}, {"model": "with no outer waters", "equation": "[RuF₂(OH)₂(H₂O)₂] + H⁺ + e⁻ ⇌ [RuF₂(OH)(H₂O)₃]", "known_error": "Against 76 potentials that were measured, or follow from measured constants, ωB97M-V's values with no outer waters were 0.47 V off on average (83% of their mean size), with a mean error of +0.43. The other methods' average misses were: PBE0-D3(BJ) 0.36, r²SCAN-D4 0.27, LC-ωPBE-D3(BJ) 0.44, CCSD(T) 0.29 (on 12). Between like-charged cases that differ only in the ion or the ligand, the 104 changes were off by 29% of their measured mean size, and 99% of the 83 of 0.2 V or more had the right sign. Within one oxidation state, the 46 changes were off by 18% of their measured mean size, and 100% of the 35 of 0.2 V or more had the right sign. The check of ωB97M-V, whose marks were 0.3 V, 50% and 85%, was missed. For the 4 with this case's charges, the mean error was +0.25. Too few have this ion or this ligand to give an error for those.", "standard potential against the hydrogen electrode, in V": {"ωB97M-V": 0.85, "PBE0-D3(BJ)": 0.51, "r²SCAN-D4": 0.05, "LC-ωPBE-D3(BJ)": 0.73}, "agreement": "The 4 methods agree in sign, and span 0.80, or 94% of ωB97M-V's value. They share the structures and the model of the water, whose errors aren't in that spread.", "in_another_continuum": {"ωB97M-V in C-PCM": 0.86}}], "change_per_unit_of_pH_V": -0.059, "free_energy's_parts_kJ_per_mol, with H₂ as the reductant": {"ωB97M-V energy in a vacuum": -71.7, "ωB97M-V SMD solvation": -34.5, "B3LYP-D4 nuclear motion, with spin and symmetry": 24.1, "total with no outer waters": -82.0, "ωB97M-V change to the model with outer waters": -28.2, "total with 12 outer waters": -110.2}, "species": [{"species": "[RuF₂(OH)₂(H₂O)₂]", "spin": "triplet", "spins_tried": ["triplet", "singlet"], "ωB97M-V_⟨S²⟩": 2.009, "coordination_number": 6, "shape": "octahedral", "opposite_each_other": ["F and F", "H₂O and OH", "H₂O and OH"], "bonds_to_the_centre": [{"donor": "F", "B3LYP-D4_lengths_Å": [1.915, 1.916], "ωB97M-V_bond_orders": [0.54, 0.53]}, {"donor": "OH", "B3LYP-D4_lengths_Å": [1.911, 1.916], "ωB97M-V_bond_orders": [0.77, 0.76]}, {"donor": "H₂O", "B3LYP-D4_lengths_Å": [2.137, 2.141], "ωB97M-V_bond_orders": [0.26, 0.25]}], "ωB97M-V_charges_e": {"Ru": 1.74, "F, on average": -0.61, "H₂O, on average": 0.18, "OH, on average": -0.44}, "ωB97M-V_spin_on_the_centre": 1.61, "most_positive_proton": {"on": "O", "ωB97M-V_charge_e": 0.445, "B3LYP-D4_bond_length_Å": 0.973}, "ωB97M-V_levels_eV": {"highest filled": -10.059, "lowest empty": -1.029}, "ωB97M-V_dipole_D": 10.52, "ωB97M-V_SMD_solvation_energy_kJ_per_mol": -186.5, "B3LYP-D4_zero_point_energy_kJ_per_mol": 217.3, "symmetry_number": 2, "searched": {"relaxations by the learned potential": 264, "constitutions ranked by DFT": 25, "forms that DFT began to relax": 12}, "other_forms": [{"form": "[RuF₂(OH)₂(H₂O)₂]", "spin": "singlet", "shape": "octahedral", "donors": {"F": 2, "OH": 2, "H₂O": 2}, "free_energy_above_it_with_no_outer_waters_kJ_per_mol": {"ωB97M-V": 36.7, "PBE0-D3(BJ)": 50.9, "r²SCAN-D4": 53.9, "LC-ωPBE-D3(BJ)": 54.1}}], "B3LYP-D4_harmonic_wavenumbers_cm⁻¹": "148 152 170 183 199 203 215 228 243 255 280 359 365 366 401 511 517 527 542 610 637 728 751 977 1059 1592 1611 3717 3720 3722 3745 3793 3796", "B3LYP-D4_atoms_Å": "Ru 0.000 0.000 0.000; F -1.039 -0.063 -1.607; F 0.931 -0.170 1.667; O -1.804 -0.473 1.044; O 1.586 0.519 -0.941; O -0.389 1.847 0.298; O 0.373 -2.085 -0.316; H -1.814 -1.324 1.516; H 2.068 -0.258 -1.272; H 0.318 2.393 -0.091; H -2.092 0.200 1.687; H -0.059 -2.686 0.315; H 1.311 -2.343 -0.338", "its_clusters_with_outer_waters": [{"hydrogen_bonds_given_to_the_outer_waters": 5, "hydrogen_bonds_taken_from_them": 4, "ωB97M-V_charge_on_them_e": 0.14, "B3LYP-D4_bonds_to_the_centre_Å": {"F": [1.902, 1.931], "OH": [1.935, 1.947], "H₂O": [2.09, 2.094]}, "ωB97M-V_chemical_potential_less_that_with_no_outer_waters_kJ_per_mol": -28.6}], "the_first_cluster's_B3LYP-D4_atoms_Å": "Ru 0.000 0.000 0.000; F -1.253 -0.348 -1.427; F 1.175 0.195 1.483; O -1.528 -0.393 1.377; O 1.395 0.416 -1.274; O -0.510 1.878 0.060; O 0.518 -2.024 -0.048; H -1.707 -1.362 1.460; H 1.928 -0.364 -1.502; H 0.130 2.431 -0.440; H -2.419 0.055 1.207; H -0.181 -2.593 0.365; H 0.689 -2.392 -0.975; O -1.704 -3.070 1.042; H -2.287 -3.026 0.238; H -1.949 -3.862 1.543; O -3.751 2.911 2.601; H -4.091 3.091 3.491; H -2.758 2.906 2.675; O 1.565 3.082 -1.496; H 1.678 2.104 -1.582; H 1.243 3.376 -2.361; O -1.591 -3.857 -3.215; H -1.698 -4.812 -3.087; H -2.192 -3.438 -2.553; O -5.203 -0.979 -0.933; H -4.913 -0.488 -0.137; H -4.988 -0.353 -1.666; O -1.054 2.818 2.536; H -0.834 2.494 1.622; H -0.635 3.689 2.603; O -4.369 0.859 -2.843; H -3.754 0.445 -3.467; H -3.805 1.427 -2.265; O -2.942 2.393 -1.069; H -2.030 2.245 -0.713; H -3.272 3.223 -0.648; O -2.927 -2.465 -1.268; H -3.822 -2.052 -1.169; H -2.324 -1.693 -1.346; O -3.846 0.727 0.915; H -3.978 1.387 1.633; H -3.612 1.289 0.135; O -4.026 4.494 0.353; H -3.981 4.033 1.225; H -3.479 5.287 0.459; O 0.874 -2.940 -2.470; H 0.007 -3.323 -2.765; H 1.511 -3.668 -2.527"}, {"species": "[RuF₂(OH)(H₂O)₃]", "spin": "doublet", "spins_tried": ["doublet"], "ωB97M-V_⟨S²⟩": 0.752, "coordination_number": 6, "shape": "octahedral", "opposite_each_other": ["F and F", "H₂O and H₂O", "H₂O and OH"], "bonds_to_the_centre": [{"donor": "F", "B3LYP-D4_lengths_Å": [1.991, 1.993], "ωB97M-V_bond_orders": [0.42, 0.42]}, {"donor": "OH", "B3LYP-D4_lengths_Å": [1.939], "ωB97M-V_bond_orders": [0.7]}, {"donor": "H₂O", "B3LYP-D4_lengths_Å": [2.111, 2.118, 2.156], "ωB97M-V_bond_orders": [0.3, 0.3, 0.25]}], "ωB97M-V_charges_e": {"Ru": 1.41, "F, on average": -0.71, "H₂O, on average": 0.18, "OH": -0.53}, "ωB97M-V_spin_on_the_centre": 0.86, "most_positive_proton": {"on": "O", "ωB97M-V_charge_e": 0.439, "B3LYP-D4_bond_length_Å": 0.973}, "ωB97M-V_levels_eV": {"highest filled": -8.64, "lowest empty": 0.22}, "ωB97M-V_dipole_D": 11.32, "ωB97M-V_SMD_solvation_energy_kJ_per_mol": -220.9, "B3LYP-D4_zero_point_energy_kJ_per_mol": 244.0, "symmetry_number": 2, "searched": {"relaxations by the learned potential": 396, "constitutions ranked by DFT": 14, "forms that DFT began to relax": 13}, "B3LYP-D4_harmonic_wavenumbers_cm⁻¹": "64 94 120 131 133 162 174 184 189 214 220 232 344 361 399 411 463 472 491 577 579 596 683 720 764 936 1588 1589 1595 3720 3724 3732 3747 3792 3793 3806", "B3LYP-D4_atoms_Å": "Ru 0.000 0.000 0.000; F 1.487 1.134 0.685; F -1.383 -1.147 -0.862; O 0.932 -1.713 0.827; O -1.009 0.151 1.650; O 1.146 -0.230 -1.812; O -0.982 1.717 -0.737; H 2.022 -0.635 -1.697; H -0.378 2.450 -0.947; H 1.777 -1.493 1.257; H -1.601 0.920 1.600; H -1.490 1.557 -1.552; H 1.296 0.588 -2.315; H 1.148 -2.397 0.171", "its_clusters_with_outer_waters": [{"hydrogen_bonds_given_to_the_outer_waters": 6, "hydrogen_bonds_taken_from_them": 5, "ωB97M-V_charge_on_them_e": 0.15, "B3LYP-D4_bonds_to_the_centre_Å": {"F": [2.0, 2.019], "OH": [1.97], "H₂O": [2.089, 2.107, 2.116]}, "ωB97M-V_chemical_potential_less_that_with_no_outer_waters_kJ_per_mol": -56.8}], "the_first_cluster's_B3LYP-D4_atoms_Å": "Ru 0.000 0.000 0.000; F 1.629 1.154 0.110; F -1.618 -1.188 -0.220; O 1.180 -1.726 0.267; O -0.316 0.178 1.936; O 0.370 -0.211 -2.045; O -1.227 1.700 -0.289; H 1.296 -0.518 -2.245; H -0.655 2.492 -0.423; H 1.981 -1.598 0.842; H -0.893 0.939 2.108; H -1.753 1.638 -1.141; H 0.256 0.638 -2.554; H 0.628 -2.444 0.672; O 2.681 1.333 -4.436; H 2.827 0.539 -3.870; H 2.684 0.999 -5.346; O 3.356 -1.210 1.741; H 2.905 -0.665 2.450; H 3.780 -1.952 2.197; O 0.264 2.129 -3.389; H 1.108 1.935 -3.865; H 0.513 2.718 -2.643; O 1.905 0.182 3.492; H 1.084 0.229 2.934; H 1.691 -0.475 4.187; O -2.946 -1.117 -2.517; H -2.458 -1.647 -3.164; H -2.438 -1.210 -1.674; O 2.907 -0.800 -2.661; H 3.097 -1.692 -2.990; H 3.526 -0.652 -1.895; O -0.767 -3.380 1.164; H -0.851 -3.010 2.077; H -1.287 -2.749 0.621; O 4.534 -0.272 -0.571; H 5.413 -0.675 -0.630; H 4.161 -0.590 0.285; O 0.828 3.386 -0.960; H 1.329 2.655 -0.516; H 1.183 4.220 -0.622; O -0.986 -1.937 3.493; H -0.765 -1.139 2.945; H -0.264 -1.987 4.153; O -2.448 1.579 -2.659; H -2.634 0.611 -2.737; H -1.623 1.729 -3.160; O 1.203 -1.875 5.308; H 1.806 -2.635 5.318; H 1.040 -1.673 6.243"}], "run_times": ["a search by a learned potential (OrbMol-v2, with a cheap continuum), with single points and forces by B3LYP-D4 in C-PCM water in PySCF, 4 runs (16 to 17 atoms): 177 to 481 s each on 8 vCPUs (AMD EPYC, Intel Xeon).", "relaxation of the likeliest forms by B3LYP-D4 in C-PCM water, in PySCF, 5 runs (13 to 17 atoms): 85 to 777 s each on 8 vCPUs (AMD EPYC, Intel Xeon).", "a search by a learned potential (OrbMol-v2, with a cheap continuum), with single points by B3LYP-D4 in C-PCM water in PySCF, 2 runs (3 to 17 atoms): 18 to 103 s each on 8 vCPUs (AMD EPYC, Intel Xeon).", "relaxation of the likeliest forms by B3LYP-D4 in C-PCM water, in PySCF (3 atoms): 17 s on 4 vCPUs (AMD EPYC).", "vibrations by B3LYP-D4 in C-PCM water, in PySCF, 2 runs (2 to 3 atoms): 5 to 7 s each on 4 vCPUs (AMD EPYC).", "def2-TZVPD single points in PySCF, in four functionals in SMD water, and in ωB97M-V also in C-PCM and a vacuum, 10 runs (2 to 14 atoms): 5 to 360 s each on 4 vCPUs (AMD EPYC).", "vibrations by B3LYP-D4 in C-PCM water, in PySCF, 3 runs (13 to 14 atoms): 158 to 233 s each on 16 vCPUs (AMD EPYC, Intel Xeon).", "a search of outer waters by a learned potential (OrbMol-v2, with a cheap continuum), 2 runs (49 to 50 atoms): 475 to 674 s each on 32 vCPUs (Intel Xeon).", "relaxation with outer waters by B3LYP-D4 in C-PCM water, in PySCF, 2 runs (49 to 50 atoms): 993 to 1,314 s each on 16 vCPUs (AMD EPYC, Intel Xeon).", "vibrations with outer waters by B3LYP-D4 in C-PCM water, in PySCF, 6 runs (49 to 50 atoms): 1,252 to 2,109 s each on 32 vCPUs (AMD EPYC, Intel Xeon).", "def2-TZVPD single points in PySCF, in three functionals in SMD water, 2 runs (49 to 50 atoms): 1,446 to 1,451 s each on 16 vCPUs (AMD EPYC, Intel Xeon).", "relaxation by B3LYP-D4 in C-PCM water, in PySCF (2 atoms): 17 s on 4 vCPUs (AMD EPYC)."]}